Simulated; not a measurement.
{"formula": "C3H4AgN3", "space_group": "Pna2_1", "property": "effective masses", "method": {"name": "r²SCAN+rVV10 without spin–orbit coupling or phonons, as the bare bands' conductivity masses, averaged over each edge's carriers at 300 K", "program": "The DFT code and BoltzTraP2 26.3.1", "known_error": "We have no test on bands as narrow as its holes', whose masses depend strongly on the functional, and whose real carriers often hop as small polarons, while in our tests the electrons' masses of 12 semiconductors were 8% off HSE06's."}, "notes": ["A carrier's mass is the harmonic mean over directions.", "The distance to the next band is the least at one k-point, among the states within 0.1 eV of the edge.", "Coordinates of k are in the reciprocal axes of the conventional cell.", "The remaining notes are on the crystal's structure and ground state.", "The gap in r²SCAN+rVV10 is typically 20 to 30% too narrow, by our tests."], "structure": {"cell": {"a": 11.099, "b": 11.024, "c": 3.505}, "sites": [["Ag", "4a", 0.1149, 0.0998, 0], ["C", "4a", 0.0702, 0.6379, 0.345], ["C", "4a", 0.1316, 0.7443, 0.5128], ["C", "4a", 0.236, 0.3598, 0.2431], ["N", "4a", 0.0765, 0.8478, 0.5953], ["N", "4a", 0.1627, 0.9233, 0.7435], ["N", "4a", 0.25, 0.7473, 0.6023], ["H", "4a", 0.014, 0.3334, 0.7122], ["H", "4a", 0.0494, 0.5699, 0.5627], ["H", "4a", 0.1284, 0.5954, 0.1331], ["H", "4a", 0.1518, 0.3954, 0.347]], "relaxed_in": "r²SCAN+rVV10", "starting_structure": "a measured one from the Crystallography Open Database"}, "values": {"electron_mass_mₑ": 1.0, "electron_masses_by_direction_mₑ": {"along a": 0.59, "along b": 0.96, "along c": 4.3}, "electron_density_of_states_mass_mₑ": 1.3, "effective_density_of_conduction_states_at_300_K_per_cm3": 3.9e+19, "conduction_bottom_at": "Γ", "distance_to_the_next_conduction_band_eV": 0.47, "hole_mass_mₑ": 4.8, "hole_masses_by_direction_mₑ": {"along a": 2.4, "along b": 5.4, "along c": 32}, "hole_density_of_states_mass_mₑ": 16, "effective_density_of_valence_states_at_300_K_per_cm3": 1.6e+21, "valence_top_at": "near k = (0, 0, 0.18)", "distance_to_the_next_valence_band_eV": 0.0}, "ground_state": {"method": "r²SCAN+rVV10", "program": "dft", "energy_above_hull_meV_per_atom": 216, "magnetic_order": "none"}, "notes_on_the_results": {"notes": ["The valence band comes within 0.02 eV of its top at Γ too.", "The remaining notes are on the crystal's structure and ground state.", "Its volume ends 8% smaller and its cell's c ends 8% shorter than in the measured structure from which it began."]}, "run_times": {"this_property": ["r²SCAN+rVV10 single point with band energies, 7 runs (44 atoms, 24 k-points): from 8 s (bands at 2 k-points) to 99 s (bands at 320 k-points) on 16 vCPUs (AMD EPYC), summing to 6.7 min.", "BoltzTraP2, band interpolation and Boltzmann transport (44 atoms, 12 bands, 555 irreducible k-points): 15 s on 4 vCPUs (AMD EPYC).", "Together these used 1.8 vCPU-hours."]}}